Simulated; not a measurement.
{"series": "Si on the Hf site of monoclinic HfO₂ in a stack of monoclinic HfO₂(001) on amorphous SiO₂, by its depth at interface 1, monoclinic HfO₂(001) under amorphous SiO₂", "what_changes": "its depth, and with it the local bonds and strain, and the potential of any built-in field, which in a glass is an accident of this small cell", "about": "These values are gathered from the members' own records, and the series may have further members that aren't given here. A pair of members is compared in the methods that have both. The methods disagree on it if two put it in opposite orders, each by more than any stated margin, and it's otherwise too close to tell if one is within that margin. Signs are counted likewise. A percentage is null where the mean size is within the margin. Agreement between methods doesn't show that they're right.", "quantities": [{"quantity": "the level +2/+1, in eV over the valence edge of monoclinic HfO₂", "methods_and_checks": ["Plane-wave PAW DFT, with waves that fade out about a cutoff of 510 eV and end at 561, the one k-point (¼, ¼, ¼) and 0.01 eV of Gaussian smearing. The meta-GGA r²SCAN and the screened hybrid HSE06 each relaxed all the atoms, at a fixed lattice. Each cell is a periodic stack of 200 to 350 atoms or so, and a charge's images are corrected for in a model of layered dielectrics. Each charge has the lowest form that a search found near that site with the charge kept at the defect. Where a level lies outside the stack's gap, one of its charges is only metastable, and may lie several eV over a form that gives its carrier to the bands. A layer's band edges are calculated apart, in the same functional on a k-mesh, and lined up by the potential at its inner atoms. They are the bulk material's, and lack a thin layer's confinement, though a monolayer's are those of the lone sheet. A crystal's have r²SCAN's shift from spin–orbit coupling, which nothing else has, and a glass's lie in the tails of its bands. Against 10 measured levels of dangling bonds at Si and SiC under SiO₂, HSE06 was 0.58 eV off on average (28% of the gap). That failed our check, as it did no better between like cases than predicting no change. On Si its +1/0 levels were on average 0.31 eV too low (28%), and its 0/−1 levels 0.13 eV too high (12%). On SiC those of a C adatom over a second-layer C, which may not be the measured centre, were 2.01 eV too high (62%). Against 46 measured levels of main-group defects in bulk crystals, placed in the middle of such stacks' channels, HSE06 gave a value for 43, and was 0.13 eV off on average (7% of the gap). That missed our marks, but beat predicting no change between like cases. Against 24 measured levels of transition metals placed likewise, HSE06 was 0.18 eV off on average (13% of the gap). That passed our check. Against 9 measured levels in insulators, which are less surely assigned, HSE06 gave a value for 7, and was 0.54 eV off on average (8% of the insulator's calculated gap), mostly too low. That missed our marks, but beat predicting no change between like cases. Against 36 measured valence offsets at insulators, HSE06 was 0.73 eV off on average (36% of their size), mostly too low. That missed our marks, but beat predicting no change between like cases. HSE06's isotropic hyperfine couplings were a median of 22% from 9 measured ones. That missed our marks, but beat predicting no change between like cases."], "members": [{"member": "5.8 Å into the monoclinic HfO₂ from interface 1, monoclinic HfO₂(001) under amorphous SiO₂ (at Hf30, which was bonded to seven O)", "note": "In HSE06 these two charges are never the lowest together. In HSE06 these atoms have left their sites in the clean stack, by up to 2.3 Å: in charge +2, O65. The energies and levels of such a charge include that rearrangement. In HSE06's charge +2 the stack's own anions have bonded to each other (O65–O68), which takes two holes. A level that makes such a bond may be the stack's own, and the search reaches it beside only some defects.", "HSE06": 1.46, "HISS": 1.88, "TASK": 0.66, "r²SCAN": 0.46}, {"member": "3.9 Å into the monoclinic HfO₂ from interface 1, monoclinic HfO₂(001) under amorphous SiO₂ (at Hf39, which was bonded to seven O)", "note": "In HSE06 these two charges are never the lowest together. In HSE06 these atoms have left their sites in the clean stack, by up to 2.0 Å: in charge +2 and +1, O124. The energies and levels of such a charge include that rearrangement. In HSE06's charge +2 the stack's own anions have bonded to each other (O98–O124), which takes two holes. A level that makes such a bond may be the stack's own, and the search reaches it beside only some defects.", "HSE06": 1.74, "HISS": 2.24, "TASK": 0.9, "r²SCAN": 0.77}, {"member": "1.3 Å into the monoclinic HfO₂ from interface 1, monoclinic HfO₂(001) under amorphous SiO₂ (at Hf50, which was bonded to seven O)", "note": "In HSE06 these two charges are never the lowest together. In HSE06's charge +2 the stack's own anions have bonded to each other (O255–O266), which takes two holes. A level that makes such a bond may be the stack's own, and the search reaches it beside only some defects.", "HSE06": 1.45, "HISS": 2.03, "TASK": 0.46, "r²SCAN": 0.36}], "agreement": {"margin": 0.05, "HISS against HSE06": {"on_each_member's_sign": {"agree": 3, "disagree": 0}, "on_each_pair's_order": {"agree": 2, "disagree": 0, "too_close_to_tell": 1}, "mean_difference": 0.5, "mean_absolute_difference_as_percent_of_the_mean_size": 32.3, "mean_absolute_difference_in_changes_between_members_as_percent_of_their_mean_size": 55.2}, "TASK against HSE06": {"on_each_member's_sign": {"agree": 3, "disagree": 0}, "on_each_pair's_order": {"agree": 2, "disagree": 0, "too_close_to_tell": 1}, "mean_difference": -0.877, "mean_absolute_difference_as_percent_of_the_mean_size": 56.6, "mean_absolute_difference_in_changes_between_members_as_percent_of_their_mean_size": 65.5}, "r²SCAN against HSE06": {"on_each_member's_sign": {"agree": 3, "disagree": 0}, "on_each_pair's_order": {"agree": 2, "disagree": 0, "too_close_to_tell": 1}, "mean_difference": -1.02, "mean_absolute_difference_as_percent_of_the_mean_size": 65.8, "mean_absolute_difference_in_changes_between_members_as_percent_of_their_mean_size": 41.4}}}, {"quantity": "the level +2/0, in eV over the valence edge of monoclinic HfO₂", "methods_and_checks": ["Plane-wave PAW DFT, with waves that fade out about a cutoff of 510 eV and end at 561, the one k-point (¼, ¼, ¼) and 0.01 eV of Gaussian smearing. The meta-GGA r²SCAN and the screened hybrid HSE06 each relaxed all the atoms, at a fixed lattice. Each cell is a periodic stack of 200 to 350 atoms or so, and a charge's images are corrected for in a model of layered dielectrics. Each charge has the lowest form that a search found near that site with the charge kept at the defect. Where a level lies outside the stack's gap, one of its charges is only metastable, and may lie several eV over a form that gives its carrier to the bands. A layer's band edges are calculated apart, in the same functional on a k-mesh, and lined up by the potential at its inner atoms. They are the bulk material's, and lack a thin layer's confinement, though a monolayer's are those of the lone sheet. A crystal's have r²SCAN's shift from spin–orbit coupling, which nothing else has, and a glass's lie in the tails of its bands. Against 10 measured levels of dangling bonds at Si and SiC under SiO₂, HSE06 was 0.58 eV off on average (28% of the gap). That failed our check, as it did no better between like cases than predicting no change. On Si its +1/0 levels were on average 0.31 eV too low (28%), and its 0/−1 levels 0.13 eV too high (12%). On SiC those of a C adatom over a second-layer C, which may not be the measured centre, were 2.01 eV too high (62%). Against 46 measured levels of main-group defects in bulk crystals, placed in the middle of such stacks' channels, HSE06 gave a value for 43, and was 0.13 eV off on average (7% of the gap). That missed our marks, but beat predicting no change between like cases. Against 24 measured levels of transition metals placed likewise, HSE06 was 0.18 eV off on average (13% of the gap). That passed our check. Against 9 measured levels in insulators, which are less surely assigned, HSE06 gave a value for 7, and was 0.54 eV off on average (8% of the insulator's calculated gap), mostly too low. That missed our marks, but beat predicting no change between like cases. Against 36 measured valence offsets at insulators, HSE06 was 0.73 eV off on average (36% of their size), mostly too low. That missed our marks, but beat predicting no change between like cases. HSE06's isotropic hyperfine couplings were a median of 22% from 9 measured ones. That missed our marks, but beat predicting no change between like cases."], "members": [{"member": "5.8 Å into the monoclinic HfO₂ from interface 1, monoclinic HfO₂(001) under amorphous SiO₂ (at Hf30, which was bonded to seven O)", "note": "In HSE06 these atoms have left their sites in the clean stack, by up to 2.3 Å: in charge +2, O65. The energies and levels of such a charge include that rearrangement. In HSE06's charge +2 the stack's own anions have bonded to each other (O65–O68), which takes two holes. A level that makes such a bond may be the stack's own, and the search reaches it beside only some defects.", "HSE06": 1.14, "HISS": 1.6, "TASK": 0.45, "r²SCAN": 0.31}, {"member": "3.9 Å into the monoclinic HfO₂ from interface 1, monoclinic HfO₂(001) under amorphous SiO₂ (at Hf39, which was bonded to seven O)", "note": "In HSE06 these atoms have left their sites in the clean stack, by up to 2.0 Å: in charge +2 and +1, O124. The energies and levels of such a charge include that rearrangement. In HSE06's charge +2 the stack's own anions have bonded to each other (O98–O124), which takes two holes. A level that makes such a bond may be the stack's own, and the search reaches it beside only some defects.", "HSE06": 1.59, "HISS": 2.08, "TASK": 0.84, "r²SCAN": 0.77}, {"member": "1.3 Å into the monoclinic HfO₂ from interface 1, monoclinic HfO₂(001) under amorphous SiO₂ (at Hf50, which was bonded to seven O)", "note": "In HSE06's charge +2 the stack's own anions have bonded to each other (O255–O266), which takes two holes. A level that makes such a bond may be the stack's own, and the search reaches it beside only some defects.", "HSE06": 1.21, "HISS": 1.7, "TASK": 0.38, "r²SCAN": 0.37}], "agreement": {"margin": 0.05, "HISS against HSE06": {"on_each_member's_sign": {"agree": 3, "disagree": 0}, "on_each_pair's_order": {"agree": 3, "disagree": 0}, "mean_difference": 0.48, "mean_absolute_difference_as_percent_of_the_mean_size": 36.5, "mean_absolute_difference_in_changes_between_members_as_percent_of_their_mean_size": 6.7}, "TASK against HSE06": {"on_each_member's_sign": {"agree": 3, "disagree": 0}, "on_each_pair's_order": {"agree": 2, "disagree": 1}, "mean_difference": -0.757, "mean_absolute_difference_as_percent_of_the_mean_size": 57.6, "mean_absolute_difference_in_changes_between_members_as_percent_of_their_mean_size": 31.1}, "r²SCAN against HSE06": {"on_each_member's_sign": {"agree": 3, "disagree": 0}, "on_each_pair's_order": {"agree": 3, "disagree": 0}, "mean_difference": -0.83, "mean_absolute_difference_as_percent_of_the_mean_size": 63.2, "mean_absolute_difference_in_changes_between_members_as_percent_of_their_mean_size": 4.4}}}, {"quantity": "the level +1/0, in eV over the valence edge of monoclinic HfO₂", "methods_and_checks": ["Plane-wave PAW DFT, with waves that fade out about a cutoff of 510 eV and end at 561, the one k-point (¼, ¼, ¼) and 0.01 eV of Gaussian smearing. The meta-GGA r²SCAN and the screened hybrid HSE06 each relaxed all the atoms, at a fixed lattice. Each cell is a periodic stack of 200 to 350 atoms or so, and a charge's images are corrected for in a model of layered dielectrics. Each charge has the lowest form that a search found near that site with the charge kept at the defect. Where a level lies outside the stack's gap, one of its charges is only metastable, and may lie several eV over a form that gives its carrier to the bands. A layer's band edges are calculated apart, in the same functional on a k-mesh, and lined up by the potential at its inner atoms. They are the bulk material's, and lack a thin layer's confinement, though a monolayer's are those of the lone sheet. A crystal's have r²SCAN's shift from spin–orbit coupling, which nothing else has, and a glass's lie in the tails of its bands. Against 10 measured levels of dangling bonds at Si and SiC under SiO₂, HSE06 was 0.58 eV off on average (28% of the gap). That failed our check, as it did no better between like cases than predicting no change. On Si its +1/0 levels were on average 0.31 eV too low (28%), and its 0/−1 levels 0.13 eV too high (12%). On SiC those of a C adatom over a second-layer C, which may not be the measured centre, were 2.01 eV too high (62%). Against 46 measured levels of main-group defects in bulk crystals, placed in the middle of such stacks' channels, HSE06 gave a value for 43, and was 0.13 eV off on average (7% of the gap). That missed our marks, but beat predicting no change between like cases. Against 24 measured levels of transition metals placed likewise, HSE06 was 0.18 eV off on average (13% of the gap). That passed our check. Against 9 measured levels in insulators, which are less surely assigned, HSE06 gave a value for 7, and was 0.54 eV off on average (8% of the insulator's calculated gap), mostly too low. That missed our marks, but beat predicting no change between like cases. Against 36 measured valence offsets at insulators, HSE06 was 0.73 eV off on average (36% of their size), mostly too low. That missed our marks, but beat predicting no change between like cases. HSE06's isotropic hyperfine couplings were a median of 22% from 9 measured ones. That missed our marks, but beat predicting no change between like cases."], "members": [{"member": "5.8 Å into the monoclinic HfO₂ from interface 1, monoclinic HfO₂(001) under amorphous SiO₂ (at Hf30, which was bonded to seven O)", "note": "In HSE06 these two charges are never the lowest together. In HSE06 these atoms have left their sites in the clean stack, by up to 2.3 Å: in charge +2, O65. The energies and levels of such a charge include that rearrangement. In HSE06's charge +2 the stack's own anions have bonded to each other (O65–O68), which takes two holes. A level that makes such a bond may be the stack's own, and the search reaches it beside only some defects.", "HSE06": 0.81, "HISS": 1.33, "TASK": 0.25, "r²SCAN": 0.16}, {"member": "3.9 Å into the monoclinic HfO₂ from interface 1, monoclinic HfO₂(001) under amorphous SiO₂ (at Hf39, which was bonded to seven O)", "note": "In HSE06 these two charges are never the lowest together. In HSE06 these atoms have left their sites in the clean stack, by up to 2.0 Å: in charge +2 and +1, O124. The energies and levels of such a charge include that rearrangement. In HSE06's charge +2 the stack's own anions have bonded to each other (O98–O124), which takes two holes. A level that makes such a bond may be the stack's own, and the search reaches it beside only some defects.", "HSE06": 1.43, "HISS": 1.92, "TASK": 0.77, "r²SCAN": 0.78}, {"member": "1.3 Å into the monoclinic HfO₂ from interface 1, monoclinic HfO₂(001) under amorphous SiO₂ (at Hf50, which was bonded to seven O)", "note": "In HSE06 these two charges are never the lowest together. In HSE06's charge +2 the stack's own anions have bonded to each other (O255–O266), which takes two holes. A level that makes such a bond may be the stack's own, and the search reaches it beside only some defects.", "HSE06": 0.98, "HISS": 1.38, "TASK": 0.31, "r²SCAN": 0.38}], "agreement": {"margin": 0.05, "HISS against HSE06": {"on_each_member's_sign": {"agree": 3, "disagree": 0}, "on_each_pair's_order": {"agree": 2, "disagree": 0, "too_close_to_tell": 1}, "mean_difference": 0.47, "mean_absolute_difference_as_percent_of_the_mean_size": 43.8, "mean_absolute_difference_in_changes_between_members_as_percent_of_their_mean_size": 19.4}, "TASK against HSE06": {"on_each_member's_sign": {"agree": 3, "disagree": 0}, "on_each_pair's_order": {"agree": 3, "disagree": 0}, "mean_difference": -0.63, "mean_absolute_difference_as_percent_of_the_mean_size": 58.7, "mean_absolute_difference_in_changes_between_members_as_percent_of_their_mean_size": 17.7}, "r²SCAN against HSE06": {"on_each_member's_sign": {"agree": 3, "disagree": 0}, "on_each_pair's_order": {"agree": 3, "disagree": 0}, "mean_difference": -0.633, "mean_absolute_difference_as_percent_of_the_mean_size": 59.0, "mean_absolute_difference_in_changes_between_members_as_percent_of_their_mean_size": 8.1}}}, {"quantity": "the level 0/−1, in eV over the valence edge of monoclinic HfO₂", "methods_and_checks": ["Plane-wave PAW DFT, with waves that fade out about a cutoff of 510 eV and end at 561, the one k-point (¼, ¼, ¼) and 0.01 eV of Gaussian smearing. The meta-GGA r²SCAN and the screened hybrid HSE06 each relaxed all the atoms, at a fixed lattice. Each cell is a periodic stack of 200 to 350 atoms or so, and a charge's images are corrected for in a model of layered dielectrics. Each charge has the lowest form that a search found near that site with the charge kept at the defect. Where a level lies outside the stack's gap, one of its charges is only metastable, and may lie several eV over a form that gives its carrier to the bands. A layer's band edges are calculated apart, in the same functional on a k-mesh, and lined up by the potential at its inner atoms. They are the bulk material's, and lack a thin layer's confinement, though a monolayer's are those of the lone sheet. A crystal's have r²SCAN's shift from spin–orbit coupling, which nothing else has, and a glass's lie in the tails of its bands. Against 10 measured levels of dangling bonds at Si and SiC under SiO₂, HSE06 was 0.58 eV off on average (28% of the gap). That failed our check, as it did no better between like cases than predicting no change. On Si its +1/0 levels were on average 0.31 eV too low (28%), and its 0/−1 levels 0.13 eV too high (12%). On SiC those of a C adatom over a second-layer C, which may not be the measured centre, were 2.01 eV too high (62%). Against 46 measured levels of main-group defects in bulk crystals, placed in the middle of such stacks' channels, HSE06 gave a value for 43, and was 0.13 eV off on average (7% of the gap). That missed our marks, but beat predicting no change between like cases. Against 24 measured levels of transition metals placed likewise, HSE06 was 0.18 eV off on average (13% of the gap). That passed our check. Against 9 measured levels in insulators, which are less surely assigned, HSE06 gave a value for 7, and was 0.54 eV off on average (8% of the insulator's calculated gap), mostly too low. That missed our marks, but beat predicting no change between like cases. Against 36 measured valence offsets at insulators, HSE06 was 0.73 eV off on average (36% of their size), mostly too low. That missed our marks, but beat predicting no change between like cases. HSE06's isotropic hyperfine couplings were a median of 22% from 9 measured ones. That missed our marks, but beat predicting no change between like cases."], "members": [{"member": "5.8 Å into the monoclinic HfO₂ from interface 1, monoclinic HfO₂(001) under amorphous SiO₂ (at Hf30, which was bonded to seven O)", "note": "In HSE06 these atoms have left their sites in the clean stack, by up to 2.3 Å: in charge +2, O65. The energies and levels of such a charge include that rearrangement. In HSE06's charge +2 the stack's own anions have bonded to each other (O65–O68), which takes two holes. A level that makes such a bond may be the stack's own, and the search reaches it beside only some defects.", "HSE06": 4.93, "HISS": 5.58, "TASK": 4.8, "r²SCAN": 4.08}, {"member": "3.9 Å into the monoclinic HfO₂ from interface 1, monoclinic HfO₂(001) under amorphous SiO₂ (at Hf39, which was bonded to seven O)", "note": "In HSE06 these two charges are never the lowest together. In HSE06 these atoms have left their sites in the clean stack, by up to 2.0 Å: in charge +2 and +1, O124. The energies and levels of such a charge include that rearrangement. In HSE06's charge +2 the stack's own anions have bonded to each other (O98–O124), which takes two holes. A level that makes such a bond may be the stack's own, and the search reaches it beside only some defects.", "HSE06": 4.99, "HISS": 5.65, "TASK": 4.92, "r²SCAN": 4.16}, {"member": "1.3 Å into the monoclinic HfO₂ from interface 1, monoclinic HfO₂(001) under amorphous SiO₂ (at Hf50, which was bonded to seven O)", "note": "In HSE06 these two charges are never the lowest together. In HSE06's charge +2 the stack's own anions have bonded to each other (O255–O266), which takes two holes. A level that makes such a bond may be the stack's own, and the search reaches it beside only some defects.", "HSE06": 5.46, "HISS": 6.14, "TASK": 5.3, "r²SCAN": 4.61}], "agreement": {"margin": 0.05, "HISS against HSE06": {"on_each_member's_sign": {"agree": 3, "disagree": 0}, "on_each_pair's_order": {"agree": 3, "disagree": 0}, "mean_difference": 0.663, "mean_absolute_difference_as_percent_of_the_mean_size": 12.9, "mean_absolute_difference_in_changes_between_members_as_percent_of_their_mean_size": 5.7}, "TASK against HSE06": {"on_each_member's_sign": {"agree": 3, "disagree": 0}, "on_each_pair's_order": {"agree": 3, "disagree": 0}, "mean_difference": -0.12, "mean_absolute_difference_as_percent_of_the_mean_size": 2.3, "mean_absolute_difference_in_changes_between_members_as_percent_of_their_mean_size": 17.0}, "r²SCAN against HSE06": {"on_each_member's_sign": {"agree": 3, "disagree": 0}, "on_each_pair's_order": {"agree": 3, "disagree": 0}, "mean_difference": -0.843, "mean_absolute_difference_as_percent_of_the_mean_size": 16.4, "mean_absolute_difference_in_changes_between_members_as_percent_of_their_mean_size": 3.8}}}, {"quantity": "the level −1/−2, in eV over the valence edge of monoclinic HfO₂", "methods_and_checks": ["Plane-wave PAW DFT, with waves that fade out about a cutoff of 510 eV and end at 561, the one k-point (¼, ¼, ¼) and 0.01 eV of Gaussian smearing. The meta-GGA r²SCAN and the screened hybrid HSE06 each relaxed all the atoms, at a fixed lattice. Each cell is a periodic stack of 200 to 350 atoms or so, and a charge's images are corrected for in a model of layered dielectrics. Each charge has the lowest form that a search found near that site with the charge kept at the defect. Where a level lies outside the stack's gap, one of its charges is only metastable, and may lie several eV over a form that gives its carrier to the bands. A layer's band edges are calculated apart, in the same functional on a k-mesh, and lined up by the potential at its inner atoms. They are the bulk material's, and lack a thin layer's confinement, though a monolayer's are those of the lone sheet. A crystal's have r²SCAN's shift from spin–orbit coupling, which nothing else has, and a glass's lie in the tails of its bands. Against 10 measured levels of dangling bonds at Si and SiC under SiO₂, HSE06 was 0.58 eV off on average (28% of the gap). That failed our check, as it did no better between like cases than predicting no change. On Si its +1/0 levels were on average 0.31 eV too low (28%), and its 0/−1 levels 0.13 eV too high (12%). On SiC those of a C adatom over a second-layer C, which may not be the measured centre, were 2.01 eV too high (62%). Against 46 measured levels of main-group defects in bulk crystals, placed in the middle of such stacks' channels, HSE06 gave a value for 43, and was 0.13 eV off on average (7% of the gap). That missed our marks, but beat predicting no change between like cases. Against 24 measured levels of transition metals placed likewise, HSE06 was 0.18 eV off on average (13% of the gap). That passed our check. Against 9 measured levels in insulators, which are less surely assigned, HSE06 gave a value for 7, and was 0.54 eV off on average (8% of the insulator's calculated gap), mostly too low. That missed our marks, but beat predicting no change between like cases. Against 36 measured valence offsets at insulators, HSE06 was 0.73 eV off on average (36% of their size), mostly too low. That missed our marks, but beat predicting no change between like cases. HSE06's isotropic hyperfine couplings were a median of 22% from 9 measured ones. That missed our marks, but beat predicting no change between like cases."], "members": [{"member": "5.8 Å into the monoclinic HfO₂ from interface 1, monoclinic HfO₂(001) under amorphous SiO₂ (at Hf30, which was bonded to seven O)", "note": "In HSE06 these atoms have left their sites in the clean stack, by up to 2.3 Å: in charge +2, O65. The energies and levels of such a charge include that rearrangement. In HSE06's charge +2 the stack's own anions have bonded to each other (O65–O68), which takes two holes. A level that makes such a bond may be the stack's own, and the search reaches it beside only some defects.", "HSE06": 4.95, "HISS": 5.79, "TASK": 5.05, "r²SCAN": 4.29}, {"member": "3.9 Å into the monoclinic HfO₂ from interface 1, monoclinic HfO₂(001) under amorphous SiO₂ (at Hf39, which was bonded to seven O)", "note": "In HSE06 these two charges are never the lowest together. In HSE06 these atoms have left their sites in the clean stack, by up to 2.0 Å: in charge +2 and +1, O124. The energies and levels of such a charge include that rearrangement. In HSE06's charge +2 the stack's own anions have bonded to each other (O98–O124), which takes two holes. A level that makes such a bond may be the stack's own, and the search reaches it beside only some defects.", "HSE06": 4.86, "HISS": 5.71, "TASK": 4.74, "r²SCAN": 4.14}, {"member": "1.3 Å into the monoclinic HfO₂ from interface 1, monoclinic HfO₂(001) under amorphous SiO₂ (at Hf50, which was bonded to seven O)", "note": "In HSE06 these two charges are never the lowest together. In HSE06's charge +2 the stack's own anions have bonded to each other (O255–O266), which takes two holes. A level that makes such a bond may be the stack's own, and the search reaches it beside only some defects.", "HSE06": 4.75, "HISS": 5.58, "TASK": 4.66, "r²SCAN": 4.08}], "agreement": {"margin": 0.05, "HISS against HSE06": {"on_each_member's_sign": {"agree": 3, "disagree": 0}, "on_each_pair's_order": {"agree": 3, "disagree": 0}, "mean_difference": 0.84, "mean_absolute_difference_as_percent_of_the_mean_size": 17.3, "mean_absolute_difference_in_changes_between_members_as_percent_of_their_mean_size": 10.0}, "TASK against HSE06": {"on_each_member's_sign": {"agree": 3, "disagree": 0}, "on_each_pair's_order": {"agree": 3, "disagree": 0}, "mean_difference": -0.0367, "mean_absolute_difference_as_percent_of_the_mean_size": 2.1, "mean_absolute_difference_in_changes_between_members_as_percent_of_their_mean_size": 110.0}, "r²SCAN against HSE06": {"on_each_member's_sign": {"agree": 3, "disagree": 0}, "on_each_pair's_order": {"agree": 3, "disagree": 0}, "mean_difference": -0.683, "mean_absolute_difference_as_percent_of_the_mean_size": 14.1, "mean_absolute_difference_in_changes_between_members_as_percent_of_their_mean_size": 30.0}}}, {"quantity": "the formation energy of charge +2, in eV, with atoms exchanged with their elements and the Fermi level at the valence edge of monoclinic HfO₂", "methods_and_checks": ["Plane-wave PAW DFT, with waves that fade out about a cutoff of 510 eV and end at 561, the one k-point (¼, ¼, ¼) and 0.01 eV of Gaussian smearing. The meta-GGA r²SCAN and the screened hybrid HSE06 each relaxed all the atoms, at a fixed lattice. Each cell is a periodic stack of 200 to 350 atoms or so, and a charge's images are corrected for in a model of layered dielectrics. Each charge has the lowest form that a search found near that site with the charge kept at the defect. Where a level lies outside the stack's gap, one of its charges is only metastable, and may lie several eV over a form that gives its carrier to the bands. A layer's band edges are calculated apart, in the same functional on a k-mesh, and lined up by the potential at its inner atoms. They are the bulk material's, and lack a thin layer's confinement, though a monolayer's are those of the lone sheet. A crystal's have r²SCAN's shift from spin–orbit coupling, which nothing else has, and a glass's lie in the tails of its bands. Against 10 measured levels of dangling bonds at Si and SiC under SiO₂, HSE06 was 0.58 eV off on average (28% of the gap). That failed our check, as it did no better between like cases than predicting no change. On Si its +1/0 levels were on average 0.31 eV too low (28%), and its 0/−1 levels 0.13 eV too high (12%). On SiC those of a C adatom over a second-layer C, which may not be the measured centre, were 2.01 eV too high (62%). Against 46 measured levels of main-group defects in bulk crystals, placed in the middle of such stacks' channels, HSE06 gave a value for 43, and was 0.13 eV off on average (7% of the gap). That missed our marks, but beat predicting no change between like cases. Against 24 measured levels of transition metals placed likewise, HSE06 was 0.18 eV off on average (13% of the gap). That passed our check. Against 9 measured levels in insulators, which are less surely assigned, HSE06 gave a value for 7, and was 0.54 eV off on average (8% of the insulator's calculated gap), mostly too low. That missed our marks, but beat predicting no change between like cases. Against 36 measured valence offsets at insulators, HSE06 was 0.73 eV off on average (36% of their size), mostly too low. That missed our marks, but beat predicting no change between like cases. HSE06's isotropic hyperfine couplings were a median of 22% from 9 measured ones. That missed our marks, but beat predicting no change between like cases."], "members": [{"member": "5.8 Å into the monoclinic HfO₂ from interface 1, monoclinic HfO₂(001) under amorphous SiO₂ (at Hf30, which was bonded to seven O)", "note": "In HSE06 these atoms have left their sites in the clean stack, by up to 2.3 Å: in charge +2, O65. The energies and levels of such a charge include that rearrangement. In HSE06's charge +2 the stack's own anions have bonded to each other (O65–O68), which takes two holes. A level that makes such a bond may be the stack's own, and the search reaches it beside only some defects.", "HSE06": 2.27, "HISS": 1.61, "r²SCAN": 4.06}, {"member": "3.9 Å into the monoclinic HfO₂ from interface 1, monoclinic HfO₂(001) under amorphous SiO₂ (at Hf39, which was bonded to seven O)", "note": "In HSE06 these atoms have left their sites in the clean stack, by up to 2.0 Å: in charge +2 and +1, O124. The energies and levels of such a charge include that rearrangement. In HSE06's charge +2 the stack's own anions have bonded to each other (O98–O124), which takes two holes. A level that makes such a bond may be the stack's own, and the search reaches it beside only some defects.", "HSE06": 0.93, "HISS": 0.17, "r²SCAN": 2.67}, {"member": "1.3 Å into the monoclinic HfO₂ from interface 1, monoclinic HfO₂(001) under amorphous SiO₂ (at Hf50, which was bonded to seven O)", "note": "In HSE06's charge +2 the stack's own anions have bonded to each other (O255–O266), which takes two holes. A level that makes such a bond may be the stack's own, and the search reaches it beside only some defects.", "HSE06": 0.61, "HISS": -0.2, "r²SCAN": 2.39}], "agreement": {"margin": 0.05, "all methods": {"on_each_member's_sign": {"agree": 2, "disagree": 1}, "on_each_pair's_order": {"agree": 3, "disagree": 0}}, "HISS against HSE06": {"on_each_member's_sign": {"agree": 2, "disagree": 1}, "on_each_pair's_order": {"agree": 3, "disagree": 0}, "mean_difference": -0.743, "mean_absolute_difference_as_percent_of_the_mean_size": 58.5, "mean_absolute_difference_in_changes_between_members_as_percent_of_their_mean_size": 9.0}, "r²SCAN against HSE06": {"on_each_member's_sign": {"agree": 3, "disagree": 0}, "on_each_pair's_order": {"agree": 3, "disagree": 0}, "mean_difference": 1.77, "mean_absolute_difference_as_percent_of_the_mean_size": 139.4, "mean_absolute_difference_in_changes_between_members_as_percent_of_their_mean_size": 3.0}}}, {"quantity": "the formation energy of charge +1, in eV, with atoms exchanged with their elements and the Fermi level at the valence edge of monoclinic HfO₂", "methods_and_checks": ["Plane-wave PAW DFT, with waves that fade out about a cutoff of 510 eV and end at 561, the one k-point (¼, ¼, ¼) and 0.01 eV of Gaussian smearing. The meta-GGA r²SCAN and the screened hybrid HSE06 each relaxed all the atoms, at a fixed lattice. Each cell is a periodic stack of 200 to 350 atoms or so, and a charge's images are corrected for in a model of layered dielectrics. Each charge has the lowest form that a search found near that site with the charge kept at the defect. Where a level lies outside the stack's gap, one of its charges is only metastable, and may lie several eV over a form that gives its carrier to the bands. A layer's band edges are calculated apart, in the same functional on a k-mesh, and lined up by the potential at its inner atoms. They are the bulk material's, and lack a thin layer's confinement, though a monolayer's are those of the lone sheet. A crystal's have r²SCAN's shift from spin–orbit coupling, which nothing else has, and a glass's lie in the tails of its bands. Against 10 measured levels of dangling bonds at Si and SiC under SiO₂, HSE06 was 0.58 eV off on average (28% of the gap). That failed our check, as it did no better between like cases than predicting no change. On Si its +1/0 levels were on average 0.31 eV too low (28%), and its 0/−1 levels 0.13 eV too high (12%). On SiC those of a C adatom over a second-layer C, which may not be the measured centre, were 2.01 eV too high (62%). Against 46 measured levels of main-group defects in bulk crystals, placed in the middle of such stacks' channels, HSE06 gave a value for 43, and was 0.13 eV off on average (7% of the gap). That missed our marks, but beat predicting no change between like cases. Against 24 measured levels of transition metals placed likewise, HSE06 was 0.18 eV off on average (13% of the gap). That passed our check. Against 9 measured levels in insulators, which are less surely assigned, HSE06 gave a value for 7, and was 0.54 eV off on average (8% of the insulator's calculated gap), mostly too low. That missed our marks, but beat predicting no change between like cases. Against 36 measured valence offsets at insulators, HSE06 was 0.73 eV off on average (36% of their size), mostly too low. That missed our marks, but beat predicting no change between like cases. HSE06's isotropic hyperfine couplings were a median of 22% from 9 measured ones. That missed our marks, but beat predicting no change between like cases."], "members": [{"member": "5.8 Å into the monoclinic HfO₂ from interface 1, monoclinic HfO₂(001) under amorphous SiO₂ (at Hf30, which was bonded to seven O)", "note": "In HSE06 these atoms have left their sites in the clean stack, by up to 2.3 Å: in charge +2, O65. The energies and levels of such a charge include that rearrangement. In HSE06's charge +2 the stack's own anions have bonded to each other (O65–O68), which takes two holes. A level that makes such a bond may be the stack's own, and the search reaches it beside only some defects.", "HSE06": 3.74, "HISS": 3.49, "r²SCAN": 4.53}, {"member": "3.9 Å into the monoclinic HfO₂ from interface 1, monoclinic HfO₂(001) under amorphous SiO₂ (at Hf39, which was bonded to seven O)", "note": "In HSE06 these atoms have left their sites in the clean stack, by up to 2.0 Å: in charge +2 and +1, O124. The energies and levels of such a charge include that rearrangement. In HSE06's charge +2 the stack's own anions have bonded to each other (O98–O124), which takes two holes. A level that makes such a bond may be the stack's own, and the search reaches it beside only some defects.", "HSE06": 2.67, "HISS": 2.41, "r²SCAN": 3.44}, {"member": "1.3 Å into the monoclinic HfO₂ from interface 1, monoclinic HfO₂(001) under amorphous SiO₂ (at Hf50, which was bonded to seven O)", "note": "In HSE06's charge +2 the stack's own anions have bonded to each other (O255–O266), which takes two holes. A level that makes such a bond may be the stack's own, and the search reaches it beside only some defects.", "HSE06": 2.06, "HISS": 1.83, "r²SCAN": 2.75}], "agreement": {"margin": 0.05, "all methods": {"on_each_member's_sign": {"agree": 3, "disagree": 0}, "on_each_pair's_order": {"agree": 3, "disagree": 0}}, "HISS against HSE06": {"on_each_member's_sign": {"agree": 3, "disagree": 0}, "on_each_pair's_order": {"agree": 3, "disagree": 0}, "mean_difference": -0.247, "mean_absolute_difference_as_percent_of_the_mean_size": 8.7, "mean_absolute_difference_in_changes_between_members_as_percent_of_their_mean_size": 1.8}, "r²SCAN against HSE06": {"on_each_member's_sign": {"agree": 3, "disagree": 0}, "on_each_pair's_order": {"agree": 3, "disagree": 0}, "mean_difference": 0.75, "mean_absolute_difference_as_percent_of_the_mean_size": 26.6, "mean_absolute_difference_in_changes_between_members_as_percent_of_their_mean_size": 6.0}}}, {"quantity": "the formation energy of charge 0, in eV, with atoms exchanged with their elements", "methods_and_checks": ["Plane-wave PAW DFT, with waves that fade out about a cutoff of 510 eV and end at 561, the one k-point (¼, ¼, ¼) and 0.01 eV of Gaussian smearing. The meta-GGA r²SCAN and the screened hybrid HSE06 each relaxed all the atoms, at a fixed lattice. Each cell is a periodic stack of 200 to 350 atoms or so, and a charge's images are corrected for in a model of layered dielectrics. Each charge has the lowest form that a search found near that site with the charge kept at the defect. Where a level lies outside the stack's gap, one of its charges is only metastable, and may lie several eV over a form that gives its carrier to the bands. A layer's band edges are calculated apart, in the same functional on a k-mesh, and lined up by the potential at its inner atoms. They are the bulk material's, and lack a thin layer's confinement, though a monolayer's are those of the lone sheet. A crystal's have r²SCAN's shift from spin–orbit coupling, which nothing else has, and a glass's lie in the tails of its bands. Against 10 measured levels of dangling bonds at Si and SiC under SiO₂, HSE06 was 0.58 eV off on average (28% of the gap). That failed our check, as it did no better between like cases than predicting no change. On Si its +1/0 levels were on average 0.31 eV too low (28%), and its 0/−1 levels 0.13 eV too high (12%). On SiC those of a C adatom over a second-layer C, which may not be the measured centre, were 2.01 eV too high (62%). Against 46 measured levels of main-group defects in bulk crystals, placed in the middle of such stacks' channels, HSE06 gave a value for 43, and was 0.13 eV off on average (7% of the gap). That missed our marks, but beat predicting no change between like cases. Against 24 measured levels of transition metals placed likewise, HSE06 was 0.18 eV off on average (13% of the gap). That passed our check. Against 9 measured levels in insulators, which are less surely assigned, HSE06 gave a value for 7, and was 0.54 eV off on average (8% of the insulator's calculated gap), mostly too low. That missed our marks, but beat predicting no change between like cases. Against 36 measured valence offsets at insulators, HSE06 was 0.73 eV off on average (36% of their size), mostly too low. That missed our marks, but beat predicting no change between like cases. HSE06's isotropic hyperfine couplings were a median of 22% from 9 measured ones. That missed our marks, but beat predicting no change between like cases."], "members": [{"member": "5.8 Å into the monoclinic HfO₂ from interface 1, monoclinic HfO₂(001) under amorphous SiO₂ (at Hf30, which was bonded to seven O)", "note": "In HSE06 these atoms have left their sites in the clean stack, by up to 2.3 Å: in charge +2, O65. The energies and levels of such a charge include that rearrangement. In HSE06's charge +2 the stack's own anions have bonded to each other (O65–O68), which takes two holes. A level that makes such a bond may be the stack's own, and the search reaches it beside only some defects.", "HSE06": 4.55, "HISS": 4.82, "r²SCAN": 4.69}, {"member": "3.9 Å into the monoclinic HfO₂ from interface 1, monoclinic HfO₂(001) under amorphous SiO₂ (at Hf39, which was bonded to seven O)", "note": "In HSE06 these atoms have left their sites in the clean stack, by up to 2.0 Å: in charge +2 and +1, O124. The energies and levels of such a charge include that rearrangement. In HSE06's charge +2 the stack's own anions have bonded to each other (O98–O124), which takes two holes. A level that makes such a bond may be the stack's own, and the search reaches it beside only some defects.", "HSE06": 4.1, "HISS": 4.33, "r²SCAN": 4.22}, {"member": "1.3 Å into the monoclinic HfO₂ from interface 1, monoclinic HfO₂(001) under amorphous SiO₂ (at Hf50, which was bonded to seven O)", "note": "In HSE06's charge +2 the stack's own anions have bonded to each other (O255–O266), which takes two holes. A level that makes such a bond may be the stack's own, and the search reaches it beside only some defects.", "HSE06": 3.04, "HISS": 3.21, "r²SCAN": 3.14}], "agreement": {"margin": 0.05, "all methods": {"on_each_member's_sign": {"agree": 3, "disagree": 0}, "on_each_pair's_order": {"agree": 3, "disagree": 0}}, "HISS against HSE06": {"on_each_member's_sign": {"agree": 3, "disagree": 0}, "on_each_pair's_order": {"agree": 3, "disagree": 0}, "mean_difference": 0.223, "mean_absolute_difference_as_percent_of_the_mean_size": 5.7, "mean_absolute_difference_in_changes_between_members_as_percent_of_their_mean_size": 6.6}, "r²SCAN against HSE06": {"on_each_member's_sign": {"agree": 3, "disagree": 0}, "on_each_pair's_order": {"agree": 3, "disagree": 0}, "mean_difference": 0.12, "mean_absolute_difference_as_percent_of_the_mean_size": 3.1, "mean_absolute_difference_in_changes_between_members_as_percent_of_their_mean_size": 2.6}}}, {"quantity": "the formation energy of charge −1, in eV, with atoms exchanged with their elements and the Fermi level at the valence edge of monoclinic HfO₂", "methods_and_checks": ["Plane-wave PAW DFT, with waves that fade out about a cutoff of 510 eV and end at 561, the one k-point (¼, ¼, ¼) and 0.01 eV of Gaussian smearing. The meta-GGA r²SCAN and the screened hybrid HSE06 each relaxed all the atoms, at a fixed lattice. Each cell is a periodic stack of 200 to 350 atoms or so, and a charge's images are corrected for in a model of layered dielectrics. Each charge has the lowest form that a search found near that site with the charge kept at the defect. Where a level lies outside the stack's gap, one of its charges is only metastable, and may lie several eV over a form that gives its carrier to the bands. A layer's band edges are calculated apart, in the same functional on a k-mesh, and lined up by the potential at its inner atoms. They are the bulk material's, and lack a thin layer's confinement, though a monolayer's are those of the lone sheet. A crystal's have r²SCAN's shift from spin–orbit coupling, which nothing else has, and a glass's lie in the tails of its bands. Against 10 measured levels of dangling bonds at Si and SiC under SiO₂, HSE06 was 0.58 eV off on average (28% of the gap). That failed our check, as it did no better between like cases than predicting no change. On Si its +1/0 levels were on average 0.31 eV too low (28%), and its 0/−1 levels 0.13 eV too high (12%). On SiC those of a C adatom over a second-layer C, which may not be the measured centre, were 2.01 eV too high (62%). Against 46 measured levels of main-group defects in bulk crystals, placed in the middle of such stacks' channels, HSE06 gave a value for 43, and was 0.13 eV off on average (7% of the gap). That missed our marks, but beat predicting no change between like cases. Against 24 measured levels of transition metals placed likewise, HSE06 was 0.18 eV off on average (13% of the gap). That passed our check. Against 9 measured levels in insulators, which are less surely assigned, HSE06 gave a value for 7, and was 0.54 eV off on average (8% of the insulator's calculated gap), mostly too low. That missed our marks, but beat predicting no change between like cases. Against 36 measured valence offsets at insulators, HSE06 was 0.73 eV off on average (36% of their size), mostly too low. That missed our marks, but beat predicting no change between like cases. HSE06's isotropic hyperfine couplings were a median of 22% from 9 measured ones. That missed our marks, but beat predicting no change between like cases."], "members": [{"member": "5.8 Å into the monoclinic HfO₂ from interface 1, monoclinic HfO₂(001) under amorphous SiO₂ (at Hf30, which was bonded to seven O)", "note": "In HSE06 these atoms have left their sites in the clean stack, by up to 2.3 Å: in charge +2, O65. The energies and levels of such a charge include that rearrangement. In HSE06's charge +2 the stack's own anions have bonded to each other (O65–O68), which takes two holes. A level that makes such a bond may be the stack's own, and the search reaches it beside only some defects.", "HSE06": 9.48, "HISS": 10.4, "r²SCAN": 8.77}, {"member": "3.9 Å into the monoclinic HfO₂ from interface 1, monoclinic HfO₂(001) under amorphous SiO₂ (at Hf39, which was bonded to seven O)", "note": "In HSE06 these atoms have left their sites in the clean stack, by up to 2.0 Å: in charge +2 and +1, O124. The energies and levels of such a charge include that rearrangement. In HSE06's charge +2 the stack's own anions have bonded to each other (O98–O124), which takes two holes. A level that makes such a bond may be the stack's own, and the search reaches it beside only some defects.", "HSE06": 9.09, "HISS": 9.98, "r²SCAN": 8.37}, {"member": "1.3 Å into the monoclinic HfO₂ from interface 1, monoclinic HfO₂(001) under amorphous SiO₂ (at Hf50, which was bonded to seven O)", "note": "In HSE06's charge +2 the stack's own anions have bonded to each other (O255–O266), which takes two holes. A level that makes such a bond may be the stack's own, and the search reaches it beside only some defects.", "HSE06": 8.5, "HISS": 9.35, "r²SCAN": 7.75}], "agreement": {"margin": 0.05, "all methods": {"on_each_member's_sign": {"agree": 3, "disagree": 0}, "on_each_pair's_order": {"agree": 3, "disagree": 0}}, "HISS against HSE06": {"on_each_member's_sign": {"agree": 3, "disagree": 0}, "on_each_pair's_order": {"agree": 3, "disagree": 0}, "mean_difference": 0.887, "mean_absolute_difference_as_percent_of_the_mean_size": 9.8, "mean_absolute_difference_in_changes_between_members_as_percent_of_their_mean_size": 7.1}, "r²SCAN against HSE06": {"on_each_member's_sign": {"agree": 3, "disagree": 0}, "on_each_pair's_order": {"agree": 3, "disagree": 0}, "mean_difference": -0.727, "mean_absolute_difference_as_percent_of_the_mean_size": 8.1, "mean_absolute_difference_in_changes_between_members_as_percent_of_their_mean_size": 4.1}}}, {"quantity": "the formation energy of charge −2, in eV, with atoms exchanged with their elements and the Fermi level at the valence edge of monoclinic HfO₂", "methods_and_checks": ["Plane-wave PAW DFT, with waves that fade out about a cutoff of 510 eV and end at 561, the one k-point (¼, ¼, ¼) and 0.01 eV of Gaussian smearing. The meta-GGA r²SCAN and the screened hybrid HSE06 each relaxed all the atoms, at a fixed lattice. Each cell is a periodic stack of 200 to 350 atoms or so, and a charge's images are corrected for in a model of layered dielectrics. Each charge has the lowest form that a search found near that site with the charge kept at the defect. Where a level lies outside the stack's gap, one of its charges is only metastable, and may lie several eV over a form that gives its carrier to the bands. A layer's band edges are calculated apart, in the same functional on a k-mesh, and lined up by the potential at its inner atoms. They are the bulk material's, and lack a thin layer's confinement, though a monolayer's are those of the lone sheet. A crystal's have r²SCAN's shift from spin–orbit coupling, which nothing else has, and a glass's lie in the tails of its bands. Against 10 measured levels of dangling bonds at Si and SiC under SiO₂, HSE06 was 0.58 eV off on average (28% of the gap). That failed our check, as it did no better between like cases than predicting no change. On Si its +1/0 levels were on average 0.31 eV too low (28%), and its 0/−1 levels 0.13 eV too high (12%). On SiC those of a C adatom over a second-layer C, which may not be the measured centre, were 2.01 eV too high (62%). Against 46 measured levels of main-group defects in bulk crystals, placed in the middle of such stacks' channels, HSE06 gave a value for 43, and was 0.13 eV off on average (7% of the gap). That missed our marks, but beat predicting no change between like cases. Against 24 measured levels of transition metals placed likewise, HSE06 was 0.18 eV off on average (13% of the gap). That passed our check. Against 9 measured levels in insulators, which are less surely assigned, HSE06 gave a value for 7, and was 0.54 eV off on average (8% of the insulator's calculated gap), mostly too low. That missed our marks, but beat predicting no change between like cases. Against 36 measured valence offsets at insulators, HSE06 was 0.73 eV off on average (36% of their size), mostly too low. That missed our marks, but beat predicting no change between like cases. HSE06's isotropic hyperfine couplings were a median of 22% from 9 measured ones. That missed our marks, but beat predicting no change between like cases."], "members": [{"member": "5.8 Å into the monoclinic HfO₂ from interface 1, monoclinic HfO₂(001) under amorphous SiO₂ (at Hf30, which was bonded to seven O)", "note": "In HSE06 these atoms have left their sites in the clean stack, by up to 2.3 Å: in charge +2, O65. The energies and levels of such a charge include that rearrangement. In HSE06's charge +2 the stack's own anions have bonded to each other (O65–O68), which takes two holes. A level that makes such a bond may be the stack's own, and the search reaches it beside only some defects.", "HSE06": 14.42, "HISS": 16.19, "r²SCAN": 13.06}, {"member": "3.9 Å into the monoclinic HfO₂ from interface 1, monoclinic HfO₂(001) under amorphous SiO₂ (at Hf39, which was bonded to seven O)", "note": "In HSE06 these atoms have left their sites in the clean stack, by up to 2.0 Å: in charge +2 and +1, O124. The energies and levels of such a charge include that rearrangement. In HSE06's charge +2 the stack's own anions have bonded to each other (O98–O124), which takes two holes. A level that makes such a bond may be the stack's own, and the search reaches it beside only some defects.", "HSE06": 13.95, "HISS": 15.69, "r²SCAN": 12.52}, {"member": "1.3 Å into the monoclinic HfO₂ from interface 1, monoclinic HfO₂(001) under amorphous SiO₂ (at Hf50, which was bonded to seven O)", "note": "In HSE06's charge +2 the stack's own anions have bonded to each other (O255–O266), which takes two holes. A level that makes such a bond may be the stack's own, and the search reaches it beside only some defects.", "HSE06": 13.25, "HISS": 14.93, "r²SCAN": 11.83}], "agreement": {"margin": 0.05, "all methods": {"on_each_member's_sign": {"agree": 3, "disagree": 0}, "on_each_pair's_order": {"agree": 3, "disagree": 0}}, "HISS against HSE06": {"on_each_member's_sign": {"agree": 3, "disagree": 0}, "on_each_pair's_order": {"agree": 3, "disagree": 0}, "mean_difference": 1.73, "mean_absolute_difference_as_percent_of_the_mean_size": 12.5, "mean_absolute_difference_in_changes_between_members_as_percent_of_their_mean_size": 7.7}, "r²SCAN against HSE06": {"on_each_member's_sign": {"agree": 3, "disagree": 0}, "on_each_pair's_order": {"agree": 3, "disagree": 0}, "mean_difference": -1.4, "mean_absolute_difference_as_percent_of_the_mean_size": 10.1, "mean_absolute_difference_in_changes_between_members_as_percent_of_their_mean_size": 6.0}}}, {"quantity": "the level 0/−2, in eV over the valence edge of monoclinic HfO₂", "methods_and_checks": ["Plane-wave PAW DFT, with waves that fade out about a cutoff of 510 eV and end at 561, the one k-point (¼, ¼, ¼) and 0.01 eV of Gaussian smearing. The meta-GGA r²SCAN and the screened hybrid HSE06 each relaxed all the atoms, at a fixed lattice. Each cell is a periodic stack of 200 to 350 atoms or so, and a charge's images are corrected for in a model of layered dielectrics. Each charge has the lowest form that a search found near that site with the charge kept at the defect. Where a level lies outside the stack's gap, one of its charges is only metastable, and may lie several eV over a form that gives its carrier to the bands. A layer's band edges are calculated apart, in the same functional on a k-mesh, and lined up by the potential at its inner atoms. They are the bulk material's, and lack a thin layer's confinement, though a monolayer's are those of the lone sheet. A crystal's have r²SCAN's shift from spin–orbit coupling, which nothing else has, and a glass's lie in the tails of its bands. Against 10 measured levels of dangling bonds at Si and SiC under SiO₂, HSE06 was 0.58 eV off on average (28% of the gap). That failed our check, as it did no better between like cases than predicting no change. On Si its +1/0 levels were on average 0.31 eV too low (28%), and its 0/−1 levels 0.13 eV too high (12%). On SiC those of a C adatom over a second-layer C, which may not be the measured centre, were 2.01 eV too high (62%). Against 46 measured levels of main-group defects in bulk crystals, placed in the middle of such stacks' channels, HSE06 gave a value for 43, and was 0.13 eV off on average (7% of the gap). That missed our marks, but beat predicting no change between like cases. Against 24 measured levels of transition metals placed likewise, HSE06 was 0.18 eV off on average (13% of the gap). That passed our check. Against 9 measured levels in insulators, which are less surely assigned, HSE06 gave a value for 7, and was 0.54 eV off on average (8% of the insulator's calculated gap), mostly too low. That missed our marks, but beat predicting no change between like cases. Against 36 measured valence offsets at insulators, HSE06 was 0.73 eV off on average (36% of their size), mostly too low. That missed our marks, but beat predicting no change between like cases. HSE06's isotropic hyperfine couplings were a median of 22% from 9 measured ones. That missed our marks, but beat predicting no change between like cases."], "members": [{"member": "3.9 Å into the monoclinic HfO₂ from interface 1, monoclinic HfO₂(001) under amorphous SiO₂ (at Hf39, which was bonded to seven O)", "note": "In HSE06 these atoms have left their sites in the clean stack, by up to 2.0 Å: in charge +2 and +1, O124. The energies and levels of such a charge include that rearrangement. In HSE06's charge +2 the stack's own anions have bonded to each other (O98–O124), which takes two holes. A level that makes such a bond may be the stack's own, and the search reaches it beside only some defects.", "HSE06": 4.92, "HISS": 5.68, "TASK": 4.83, "r²SCAN": 4.15}, {"member": "1.3 Å into the monoclinic HfO₂ from interface 1, monoclinic HfO₂(001) under amorphous SiO₂ (at Hf50, which was bonded to seven O)", "note": "In HSE06's charge +2 the stack's own anions have bonded to each other (O255–O266), which takes two holes. A level that makes such a bond may be the stack's own, and the search reaches it beside only some defects.", "HSE06": 5.11, "HISS": 5.86, "TASK": 4.98, "r²SCAN": 4.35}], "agreement": {"margin": 0.05, "HISS against HSE06": {"on_each_member's_sign": {"agree": 2, "disagree": 0}, "on_each_pair's_order": {"agree": 1, "disagree": 0}, "mean_difference": 0.755, "mean_absolute_difference_as_percent_of_the_mean_size": 15.1, "mean_absolute_difference_in_changes_between_members_as_percent_of_their_mean_size": 5.3}, "TASK against HSE06": {"on_each_member's_sign": {"agree": 2, "disagree": 0}, "on_each_pair's_order": {"agree": 1, "disagree": 0}, "mean_difference": -0.11, "mean_absolute_difference_as_percent_of_the_mean_size": 2.2, "mean_absolute_difference_in_changes_between_members_as_percent_of_their_mean_size": 21.1}, "r²SCAN against HSE06": {"on_each_member's_sign": {"agree": 2, "disagree": 0}, "on_each_pair's_order": {"agree": 1, "disagree": 0}, "mean_difference": -0.765, "mean_absolute_difference_as_percent_of_the_mean_size": 15.3, "mean_absolute_difference_in_changes_between_members_as_percent_of_their_mean_size": 5.3}}}]}